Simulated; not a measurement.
{"formula": "Sr4Mg3Ag2", "space_group": "C2/m", "property": "orbital make-up of the electronic states", "method": {"name": "r²SCAN, with Löwdin's projections of the states", "program": "our DFT code", "known_error": "In our tests on 61 crystals, our DFT code and VASP agreed within 0.05 eV on a centre and 1 point on a share nine times in ten, but another choice of orbitals often changes a share by 10 to 60% of itself, and typically moves a centre by 0.1 eV, or by 0.3 for an early metal's d and 0.7 for a metal's p."}, "notes": ["Our DFT code projects the states on free atoms' orbitals, made orthogonal by Löwdin's method, and our own script averages over energy, so counts and shares are approximate.", "A shell's centre is the mean energy of the middle 80% of its filled states, over all its element's atoms, and its marks are the means around their 10% and 90% points. Its count includes its share of the bonds, so a formally empty shell has one too.", "Energies are from the Fermi level, and states are counted down to −12 eV. A shell may have gaps between its marks, so its centre is a mean and needn't be a level. Weight in a distant band can pull a mark far out, and the centre too.", "Densities of states are of both spins, and are converged to about 5%, except beside narrow peaks and in dips. Those at the Fermi level are averaged over about 0.1 eV, so beside a steep edge they take in its tail.", "The rest of the states lies in shells that aren't named, such as most elements' outer s, or in no orbital, as between the atoms. Most metals' empty p shells aren't projected on, so their neighbours' counts and shares take in part of that weight.", "The empty d shell of Sr is projected on for the shares, and not for the counts.", "The d shell of Sr is wide enough to take in part of the neighbours' states, so its weight at the Fermi level can be too high."], "values": {"filled_shells": {"Ag 4d": {"electrons_per_atom": 9.9, "centre_eV": -5.1, "lower_mark_eV": -5.3, "upper_mark_eV": -4.9}}, "states_at_the_fermi_level_per_eV_per_atom": 0.71, "mean_states_per_eV_per_atom_in_ranges_from_the_fermi_level": {"−1.5 to 0 eV": 0.54, "−0.3 to 0 eV": 0.72, "0 to 0.3 eV": 0.66, "0 to 1.5 eV": 0.76}, "shares_at_the_fermi_level_percent": {"Sr 4d": 60, "Ag 4d": 1, "the rest": 39}, "states_at_the_fermi_level_per_eV_per_atom_of_its_element": {"Sr 4d": 0.96, "Ag 4d": 0.034}}, "structure": {"cell": {"a": 17.671, "b": 4.484, "c": 8.121, "beta": 109.91}, "sites": [["Sr", "4i", 0.2307, 0, 0.189], ["Sr", "4i", 0.4201, 0, 0.6352], ["Mg", "2a", 0, 0, 0], ["Mg", "4i", 0.0918, 0, 0.7253], ["Ag", "4i", 0.4024, 0, 0.0519]], "relaxed_in": "r²SCAN", "starting_structure": "a calculated one from the Alexandria database"}, "ground_state": {"method": "r²SCAN", "program": "our DFT code", "energy_above_hull_meV_per_atom": 53, "magnetic_order": "none"}, "notes_on_the_results": {"notes": ["Within 1.5 eV of the Fermi level the density of states, per eV and atom and averaged over about 0.1 eV, is highest (0.86) at +0.65 eV. Within 1.5 eV of the Fermi level it is lowest (0.39) at −1.00 eV."]}, "run_times": {"this_property": ["Our DFT code, r²SCAN single point with density of states, 2 runs (9 atoms, 320 k-points, 2,025-point k-mesh for the density of states): 54 to 73 s each on 16 vCPUs (AMD EPYC).", "Of these, the runs added for the analysis of the shells (methods run: r²SCAN) used 14 vCPU-minutes.", "Of these, the runs added for the analysis of the Fermi level (methods run: r²SCAN) used 19 vCPU-minutes.", "A calculation may also rest on runs that weren't added for it."]}}